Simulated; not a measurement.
{"formula": "HfVIrAl", "space_group": "F-43m", "property": "band gap", "method": {"name": "HSE06, without phonons or spin–orbit coupling, but for the values that name the coupling", "program": "dft", "known_error": "In our tests on 44 magnetic insulators of 3d metals, HSE06 missed the measured gap, mostly an edge of absorption, by 0.7 eV on average, and was usually too wide."}, "notes": ["The least direct gap is taken within one spin.", "HSE06's band edges were sought on its k-mesh, at points where the ground state's bands lie at or near their edges, and where its own levels pointed to a narrower gap. So a place that symmetry doesn't fix is usually taken from those bands, and is only rough.", "HSE06 can open a false gap in a magnetic chalcogenide, pnictide or intermetallic compound of V, Cr, Fe, Co or Ni that is really a metal, or make a real gap far too wide: in one of our tests three times the measured one.", "That is with the moments along c, and is only an estimate, since a magnet's band edges may be other states in the two methods.", "Coordinates of k are in the reciprocal axes of the conventional cell.", "The remaining notes are on the crystal's structure and ground state.", "r²SCAN can choose the wrong magnetic order, or give one to a crystal that really has none."], "structure": {"cell": {"a": 6.33}, "sites": [["Hf", "4a", 0, 0, 0], ["V", "4c", 0.25, 0.25, 0.25], ["Ir", "4d", 0.75, 0.75, 0.75], ["Al", "4b", 0.5, 0.5, 0.5]], "relaxed_in": "r²SCAN", "starting_structure": "a calculated one from the Alexandria database"}, "values": {"band_gap_eV": 1.46, "gap_type": "between opposite spins", "valence_top_at": "Γ", "conduction_bottom_at": "near k = (0.54, 0.54, 0)", "least_direct_gap_eV": 1.89, "least_direct_gap_at": "Γ", "band_gap_with_spin_orbit_eV": 1.41}, "ground_state": {"method": "r²SCAN", "program": "dft", "energy_above_hull_meV_per_atom": 0, "band_gap_eV": 0.76, "band_gap_with_spin_orbit_eV": 0.72, "magnetic_order": "ferromagnetic"}, "notes_on_the_results": {"notes": ["The valence top is in the majority spin, and the conduction bottom in the other.", "The gap with spin–orbit coupling is HSE06's, less the 0.05 eV that the coupling takes from the gap in r²SCAN on this structure."]}, "run_times": {"this_property": ["HSE06 single point with band energies (4 atoms, 5×5×5 k-mesh, bands at 5 k-points, spin-polarised): 16 s on 16 vCPUs (AMD EPYC)."]}}